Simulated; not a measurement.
{"formula": "CaBi2O4", "space_group": "C2/c", "property": "point defect", "of": {"defect": "Pb on Bi's site", "site": ["Bi", "8f", 0.0844, 0.26, 0.9888]}, "method": {"name": "r²SCAN supercell at one k-point, searched from several starting structures in PBEsol, relaxed in VASP, given its energies by single points in our DFT code, corrected for its size, and set against HSE06's band edges", "program": "VASP 6.6.1 for the supercells' structures, with our DFT code for their energies, our DFT code for the band edges and the permittivity, and pydefect 0.10.1 for the correction", "known_error": "Twenty-four acceptors' levels were 0.26 eV from measured ones on average, and mostly too deep, and localised holes were up to 0.8 eV too deep; formation energies were 0.5 eV off for Schottky and Frenkel pairs, nearly all in halides, and a like calculation of neutral oxygen vacancies was 0.8 eV off. All those tests but the oxygen vacancies' had VASP's energies for the supercells, and not our DFT code's. The cells weren't relaxed again in our DFT code, which would usually change the energies only slightly."}, "notes": ["Spin–orbit coupling is left out, and could move a level in the 6p shell of Pb by half an eV or more, though hardly one in its 6s shell.", "The remaining notes are on the crystal's structure and ground state.", "With spin–orbit coupling a gap in r²SCAN is usually too narrow, so it needn't be nearer the real one than the gap without."], "caution": "Some of these results are doubtful; see the notes after them.", "structure": {"cell": {"a": 16.814, "b": 11.64, "c": 12.342, "beta": 125.02}, "sites": [["Ca", "8f", 0.0469, 0.1007, 0.4188], ["Ca", "8f", 0.2066, 0.2129, 0.3365], ["Bi", "8f", 0.0624, 0.4065, 0.4395], ["Bi", "8f", 0.0844, 0.26, 0.9888], ["Bi", "8f", 0.1472, 0.0976, 0.7683], ["Bi", "8f", 0.1911, 0.4618, 0.7844], ["O", "8f", 0.004, 0.1069, 0.9242], ["O", "8f", 0.0597, 0.3657, 0.6054], ["O", "8f", 0.0644, 0.2834, 0.1392], ["O", "8f", 0.1019, 0.062, 0.2844], ["O", "8f", 0.1452, 0.2722, 0.4532], ["O", "8f", 0.1873, 0.0826, 0.6356], ["O", "8f", 0.2002, 0.4899, 0.6216], ["O", "8f", 0.2239, 0.1844, 0.1595]], "relaxed_in": "r²SCAN", "starting_structure": "a calculated one from the Materials Project"}, "values": {"host_band_gap_eV": 3.67, "stable_charges": [1, 0, -1], "transition_levels": [{"charges": "+1/0", "above_valence_band_eV": null, "below_conduction_band_eV": null}, {"charges": "0/-1", "above_valence_band_eV": 0.99, "below_conduction_band_eV": 2.68, "kind": "hole localised at the defect"}], "formation_energy_with_fermi_level_at_valence_band_top_eV": {"+1": 0.23, "0": 1.09, "-1": 2.08}, "formation_energy_with_fermi_level_in_mid_gap_eV": 0.24, "growth_for_these_energies": {"favours_the_defect": "most", "chemical_potentials_from_elements_at_0_K_eV": {"Pb": -1.4, "Bi": -1.68}, "in_equilibrium_with": ["O₂ gas at 1000 K and 1 bar", "solid PbO from the Materials Project", "solid Ca₂PbO₄ from the Materials Project"]}, "unpaired_electrons": {"+1": 0, "0": 1, "-1": 0}}, "ground_state": {"method": "r²SCAN", "program": "our DFT code", "energy_above_hull_meV_per_atom": 0, "magnetic_order": "none"}, "notes_on_the_results": {"notes": ["Charges from +1 to −1 were calculated, in a supercell of 56 atoms whose images lie 10.2 Å apart. There, at one mean-value k-point, away from Γ, VASP relaxed nine defect structures with PBEsol, and then, with r²SCAN, the best at each charge that the defect held. A relaxation stops, often at its first step in the second functional, once it is predicted to gain under 4 meV more in the first or 8 meV in the second, and that gain is counted. One that runs out of steps may have up to 50 meV left. The size correction (after Kumagai and Oba) uses a static permittivity of 8 to 23 by axis. Of three sites it is on the one that is lowest at a charge of −1, by 0.26 and 0.27 eV in PBEsol. Its other charges were started only there, and on another site its levels may differ. Of the four sites that Bi has, only three were calculated.", "Aligned by the mean electrostatic potential, HSE06's valence-band top lies 0.49 eV below r²SCAN's, and its conduction-band bottom 0.18 eV above r²SCAN's, whose gap is 2.99 eV with the supercell's settings. These values leave out spin–orbit coupling, which narrows the ground state's gap by 0.12 eV. Unless it is said below, a deep level stays put while those edges move, so its depth changes by that edge's shift.", "The formation energies and levels are from single points in our DFT code with r²SCAN, at the same k-point, on the structures that VASP relaxed: the perfect cell's and the defect's at charges of +1, 0 and −1, and also as the trapped hole distorts it. The elements' energies are our DFT code's too, as the chemical potentials are. The structures, the spins, the orbitals that decide which states count and the relaxation that follows a capture are VASP's. So are r²SCAN's own gap and band edges above, and the energy by which the perfect crystal traps a carrier, which therefore compares only roughly with the energies here.", "The level (+1/0) isn't settled, since if the localised hole comes out too deep, it comes out too near the valence band. The crossing (+1/−1) doesn't depend on that, and lies 0.92 eV above the valence-band top. At the level (0/−1) the hole is localised on and around one Pb (one with 4 O neighbours). Its energy is taken from the orbital that it empties, in the distorted cell with that orbital filled, since r²SCAN would spread it out, and moves with the valence-band top from r²SCAN to HSE06. In our tests holes that spread this far over their neighbours came out 0.2 to 0.3 eV too deep in a cell of the usual size.", "At a charge of −1, it has 4 O at 2.23 to 2.50 Å, where Bi had 4 O at 2.09 to 2.35 Å. At a charge of +1, it has 5 O at 2.09 to 2.30 Å, where Bi had 4 O at 2.09 to 2.35 Å, and lies 0.5 Å off the site, and one O atom has moved 0.8 Å towards the defect's site. At a charge of 0 the defect has the localised hole. 29% of its orbital is on one Pb, with 51% in all on four O nearby. The Pb's 4 bonds to O, of 2.23 to 2.50 Å, shorten by between 0.09 and 0.16 Å. The Pb moves 0.22 Å relative to those neighbours.", "The following capture's numbers are only for information, and aren't settled, since the carrier is loosely trapped, and in GaN such a one's emission came out 0.8 eV too low. At a charge of 0 the defect can capture an electron from the conduction-band bottom, which frees 2.68 eV. The atoms then move, by 3.9 amu^½ Å in mass-weighted distance, and give 0.79 eV to phonons, so the emission peaks at 1.89 eV. Of that relaxation, 0.28 eV is the correction for the cell's size, mostly for the ions' polarisation beyond it. The motion and its forces are only those within the cell. By the forces that set off that motion, the phonons' mean energy is 49 meV, and so the Huang–Rhys factor is 16. That makes the band 0.46 eV wide at half its height in the cold, and 0.54 eV at 300 K. The two states' parabolas cross 1.1 eV up, which is the classical barrier to capture without light. Any error in HSE06's gap passes into these energies.", "By this method a hole also traps itself in the perfect crystal, by 0.61 eV, so no more than the rest of its depth binds it to the defect.", "These numbers aren't settled, and are only for information. Counted from the valence-band top, the runs put the level (+1/0) at 0.86 eV.", "O₂ is taken as no richer than at 1000 K and 1 bar, and all else is at 0 K. With the Fermi level less than 1.59 eV below the conduction-band bottom its energy is below zero, so it would form until it had pushed the Fermi level back.", "The charge 0 is stable by only 0.07 eV, which is within this method's error, so it may not be stable at all. Only the nearest neighbours are listed, so longer bonds may be left out. In such a compound of Bi, HSE06's gap may be too wide as well as too narrow, and the levels' depths err with it. The edges' error also passes into the formation energies of charged states, and of those with a shallow or localised carrier.", "The remaining notes are on the crystal's structure and ground state.", "Learned potentials relaxed some other structures of this formula and put them higher, and DFT didn't calculate them, so one may still be lower.", "The ground state's band edges weren't searched for again with spin–orbit coupling, so its gap with that may be too wide.", "Without spin–orbit coupling, a wide gap in r²SCAN of an oxide of Bi is typically within about 10% of the measured edge of absorption."]}, "run_times": {"this_property": ["Our DFT code, r²SCAN single point (56 atoms, 12 k-points): 10 s on 16 vCPUs (AMD EPYC).", "Our DFT code, r²SCAN single point, 5 runs (56 atoms, 1 k-point): from 11 s to 68 s (charged cell) on 4 vCPUs (Intel Xeon), summing to 4.2 min.", "Our DFT code, HSE06 single point with band energies (56 atoms, 9 k-points, bands at 1 k-point): 4.9 min on 32 vCPUs (AMD EPYC).", "Our DFT code, r²SCAN single point with band energies (56 atoms, 3×3×3 k-mesh, bands at 4 k-points): 23 s on 16 vCPUs (AMD EPYC).", "Our DFT code, r²SCAN single point with band energies (56 atoms, 3×3×3 k-mesh, bands at 11 k-points): 72 s on 4 vCPUs (Intel Xeon).", "Our DFT code, r²SCAN DFPT Γ-point phonons, permittivity and Born charges with their ground state (56 atoms, 12 k-points, further k-points of its own for the field's response): 6.2 min on 16 vCPUs (AMD EPYC).", "pydefect, finite-size charge corrections, 18 runs: 2 to 4 s each on 4 vCPUs, summing to 49 s.", "Its runs, timed or not, include those on the perfect crystal, and any on an element, but not those behind its hull of competing phases."]}}